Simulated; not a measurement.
{"formula": "C21H16O2S", "space_group": "P1", "property": "spin–orbit splittings at the band edges", "method": {"name": "r²SCAN with spin–orbit coupling", "program": "dft", "known_error": "In our tests on 11 semiconductors with no atom heavier than tellurium, r²SCAN's split-off energies were typically 5% under the measured ones (in Carrier and Wei, arXiv:cond-mat/0403409), while its gaps are usually too narrow, and its spin splittings have had only one test against measurement (Sakano et al., arXiv:1205.3005)."}, "notes": ["The bands, and so the gap, were made self-consistent with spin–orbit coupling, with no atom moved.", "Coordinates of k are in the reciprocal axes of the conventional cell.", "The remaining notes are on the crystal's structure and ground state.", "In a crystal of molecules, the gap in r²SCAN+rVV10 was typically 35 to 45% narrower than by G₀W₀ in our tests."], "structure": {"cell": {"a": 8.418, "b": 8.873, "c": 11.23, "alpha": 76.35, "beta": 81.1, "gamma": 74.92}, "sites": [["C", "1a", 0, 0, 0], ["C", "1a", -0.0101, 0.2324, 0.3469], ["C", "1a", 0.0132, 0.641, 0.395], ["C", "1a", 0.0279, 0.4359, 0.8679], ["C", "1a", 0.0605, 0.4812, 0.4561], ["C", "1a", 0.1119, 0.8967, 0.8049], ["C", "1a", 0.1125, 0.7181, 0.2864], ["C", "1a", 0.1494, 0.2776, 0.2918], ["C", "1a", 0.1554, 0.629, 0.6996], ["C", "1a", 0.1605, 0.4736, 0.7687], ["C", "1a", 0.2477, 0.6646, 0.976], ["C", "1a", 0.2508, 0.7854, 0.8726], ["C", "1a", 0.2741, 0.6577, 0.6009], ["C", "1a", 0.2789, 0.1458, 0.245], ["C", "1a", 0.2931, 0.3521, 0.7396], ["C", "1a", 0.3006, 0.1396, 0.1204], ["C", "1a", 0.3645, 0.9442, 0.705], ["C", "1a", 0.3714, 0.0237, 0.3278], ["C", "1a", 0.3995, 0.8158, 0.813], ["C", "1a", 0.3982, 0.5782, 0.019], ["C", "1a", 0.4046, 0.5342, 0.5737], ["C", "1a", 0.4154, 0.3814, 0.645], ["C", "1a", 0.4134, 0.0126, 0.0794], ["C", "1a", 0.484, 0.8975, 0.2857], ["C", "1a", 0.5059, 0.8913, 0.1615], ["C", "1a", 0.5483, 0.6108, 0.96], ["C", "1a", 0.5507, 0.7304, 0.855], ["C", "1a", 0.6665, 0.2096, 0.4173], ["C", "1a", 0.6972, 0.3335, 0.322], ["C", "1a", 0.7239, 0.198, 0.8918], ["C", "1a", 0.7386, 0.1896, 0.0152], ["C", "1a", 0.7661, 0.6711, 0.5403], ["C", "1a", 0.7961, 0.1014, 0.4781], ["C", "1a", 0.8171, 0.5139, 0.6023], ["C", "1a", 0.8457, 0.106, 0.8231], ["C", "1a", 0.8609, 0.3422, 0.2885], ["C", "1a", 0.8774, 0.0916, 0.0687], ["C", "1a", 0.8635, 0.7324, 0.4386], ["C", "1a", 0.9309, 0.4575, 0.1937], ["C", "1a", 0.9598, 0.1107, 0.4437], ["C", "1a", 0.9643, 0.4198, 0.5603], ["C", "1a", 0.9842, 0.0041, 0.8775], ["H", "1a", -0.0929, 0.4739, 0.8322], ["H", "1a", 0.0073, 0.2974, 0.6075], ["H", "1a", 0.0584, 0.0272, 0.4932], ["H", "1a", 0.0563, 0.7307, 0.2021], ["H", "1a", 0.1081, 0.9251, 0.0427], ["H", "1a", 0.0504, 0.3079, 0.9049], ["H", "1a", 0.1323, 0.6386, 0.0225], ["H", "1a", 0.1141, 0.8377, 0.2955], ["H", "1a", 0.2394, 0.6491, 0.2757], ["H", "1a", 0.23, 0.2343, 0.0558], ["H", "1a", 0.2634, 0.7771, 0.5451], ["H", "1a", 0.2988, 0.2315, 0.7921], ["H", "1a", 0.3575, 0.0284, 0.4246], ["H", "1a", 0.3975, 0.4842, 0.1008], ["H", "1a", 0.4309, 0.0094, -0.0178], ["H", "1a", 0.497, 0.5564, 0.4973], ["H", "1a", 0.5164, 0.2838, 0.6251], ["H", "1a", 0.5563, 0.804, 0.3503], ["H", "1a", 0.5418, 0.196, 0.4468], ["H", "1a", 0.596, 0.7939, 0.1291], ["H", "1a", 0.5975, 0.4204, 0.2757], ["H", "1a", 0.6159, 0.2754, 0.8496], ["H", "1a", 0.6634, 0.5443, 0.9972], ["H", "1a", 0.6658, 0.7575, 0.8083], ["H", "1a", 0.6412, 0.258, 0.0696], ["H", "1a", 0.6511, 0.7466, 0.5716], ["H", "1a", 0.7421, 0.465, 0.6822], ["H", "1a", 0.7675, 0.0079, 0.5536], ["H", "1a", 0.8328, 0.1121, 0.7273], ["H", "1a", 0.8236, 0.8549, 0.3906], ["H", "1a", 0.8905, 0.085, 0.1645], ["H", "1a", 1.0179, 0.4979, 0.9428], ["O", "1a", 0.0997, 0.4108, 0.1916], ["O", "1a", 0.1966, 0.9937, 0.703], ["O", "1a", 0.4581, 0.003, 0.626], ["O", "1a", 0.8653, 0.5756, 0.1242], ["S", "1a", -0.0038, 0.7889, 0.7397], ["S", "1a", 0.2393, 0.349, 0.4025]], "relaxed_in": "r²SCAN+rVV10", "starting_structure": "a measured one from the Crystallography Open Database"}, "values": {"r²SCAN_gap_without_the_coupling_eV": 3.19, "r²SCAN_gap_with_the_coupling_eV": 3.19, "valence_top_at": "zone-boundary point k = (0, 0.5, 0.5)", "conduction_bottom_at": "zone-boundary point k = (0, 0.5, 0.5)", "valence_spin_splitting_meV": 0, "valence_spin_splitting_coefficient_α_eV_Å": "under 0.05", "conduction_spin_splitting_meV": 0, "conduction_spin_splitting_coefficient_α_eV_Å": "under 0.05"}, "ground_state": {"method": "r²SCAN+rVV10", "program": "dft", "energy_above_hull_meV_per_atom": 179, "magnetic_order": "none"}, "notes_on_the_results": {"notes": ["Without the coupling, neither edge is a threefold level that lies clear of the other bands, so no split-off energy is given.", "Spins at the valence edge: the band's two branches lie within 1 meV of each other. Near the zone-boundary point k = (0, 0.5, 0.5) they have no splitting that is linear in k, or one with a coefficient under 0.05 eV Å.", "Spins at the conduction edge: the band's two branches lie within 1 meV of each other. Near the zone-boundary point k = (0, 0.5, 0.5) they have no splitting that is linear in k, or one with a coefficient under 0.05 eV Å.", "The remaining notes are on the crystal's structure and ground state.", "Its volume ends 8% smaller than in the measured structure from which it began. The calculation leaves out thermal and zero-point expansion."]}, "run_times": {"this_property": ["r²SCAN single point, 2 runs (80 atoms): 32 s (18 k-points) and 96 s (60 k-points) on 16 vCPUs (Intel Xeon).", "r²SCAN single point with band energies, 3 runs (80 atoms, 18 k-points): from 51 s (bands at 30 k-points) to 2.1 min (bands at 95 k-points) on 16 vCPUs (Intel Xeon), summing to 3.9 min.", "r²SCAN+SOC single point with band energies (80 atoms, 18 k-points, with a search for the band edges over many further k-points): 3.7 min on 16 vCPUs (Intel Xeon).", "Together these used 2.6 vCPU-hours."]}}